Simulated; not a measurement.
{"formula": "Cu3Cr8SnS16", "space_group": "R3m", "property": "surface energy and work function", "of": {"face": "(1 0 -1 4)", "terminations": ["half a plane of Cu, with Cr4S8 at 1.26 Å beneath it as cut", "half a plane of Cu, with Cr4S8 at 1.25 Å beneath it as cut"]}, "method": {"name": "r²SCAN on a slab", "program": "dft", "known_error": "In our r²SCAN tests on four faces of Fe and Ni, work functions were 0.25 to 1.0 eV too low, and Fe's mean surface energy matched measurement; other magnets' are untested."}, "notes": ["The slab was started in the crystal's magnetic order, and no other was tried at the face.", "The surface stress is rough: in our test on one face of a metal, it went from 0.8 to 1.9 N/m with the mesh and the thickness.", "The moments are sizes, for each element's outermost atoms, however deep those lie. Each is within a sphere whose radius is about 0.4 of its atom's shortest bond, so a change in that bond at the face changes the value by that alone.", "The cut leaves half of one plane on each side, and a face that ends in a whole plane can have very different values.", "The cut breaks 8.0 Cr–S (2.39 to 2.47 Å) and 4.0 Cu–S (2.28 to 2.33 Å) bonds per nm², for the two new faces together.", "The slab's two sides differ, so its energy and stress are their means, and any pair of numbers is in the order of the terminations.", "The slab is bare and stoichiometric. A learned potential (PET-OMat) chose its cut and starting positions, from which r²SCAN relaxed it, with its middle held. A reconstruction may have been missed, and no other thickness was tried.", "The values leave out spin–orbit coupling.", "The remaining notes are on the crystal's structure and ground state.", "Without a U, r²SCAN can turn an insulating sulfide or selenide with moments into a metal, as r²SCAN did GaV₄S₈ in our tests, though most such metals had no gap in HSE06 either.", "r²SCAN can give a metal moments that are too large, or that the real one lacks, and can choose the wrong order."], "caution": "Some of these results are doubtful; see the notes after them.", "values": {"mean_surface_energy_J_per_m2": 0.63, "work_function_eV": [5.38, 5.33], "mean_tensile_surface_stress_averaged_over_directions_N_per_m": 0.0, "outer_atoms_move_out_from_slab_middle_A": [{"Cu": -1.82}, {"Cu": -1.72}], "moment_within_spheres_of_topmost_atoms_μB": [{"Cr": 2.7}, {"Cr": 2.68}], "their_moment_within_spheres_in_the_crystal_μB": [{"Cr": 2.73}, {"Cr": 2.74}]}, "structure": {"cell": {"a": 7.069, "c": 34.46}, "sites": [["Cu", "3a", 0, 0, 0], ["Cu", "3a", 0, 0, 0.1247], ["Cu", "3a", 0, 0, 0.5008], ["Cr", "3a", 0, 0, 0.3168], ["Cr", "3a", 0, 0, 0.8108], ["Cr", "9b", 0.1618, 0.8382, 0.8926], ["Cr", "9b", 0.1627, 0.8373, 0.3982], ["Sn", "3a", 0, 0, 0.6256], ["S", "3a", 0, 0, 0.1909], ["S", "3a", 0, 0, 0.4349], ["S", "3a", 0, 0, 0.6955], ["S", "3a", 0, 0, 0.9323], ["S", "9b", 0.1481, 0.8519, 0.2682], ["S", "9b", 0.1572, 0.8428, 0.7697], ["S", "9b", 0.1772, 0.8228, 0.0233], ["S", "9b", 0.1774, 0.8226, 0.5208]], "relaxed_in": "r²SCAN", "starting_structure": "a guess, made by putting other elements into another crystal's structure, and relaxing or resizing it with learned potentials", "slab": {"atoms": 84, "thickness_A": 15.0, "surface_cell": {"a": 7.07, "b": 14.09, "gamma": 90.0}}}, "ground_state": {"method": "r²SCAN", "program": "dft", "energy_above_hull_meV_per_atom": 0, "magnetic_order": "ferromagnetic", "kind_of_order_is_decided_in_this_method": false}, "notes_on_the_results": {"notes": ["Relaxing forms new Cu–S bonds of 2.33 Å in place of severed ones.", "It moves Cu atoms by up to 1.8 Å, so the values are of a face that has rearranged, and may no longer end as it was cut.", "Another cut of this face gives 0.67 J/m², as the mean of its two sides.", "The remaining notes are on the crystal's structure and ground state.", "The magnetic order is undecided, since the lowest states are too close to rank with confidence."]}, "run_times": {"this_property": ["The learned potential PET-OMat, first guess at the structure, which DFT may not use (28 atoms): 8 s on 4 vCPUs (Intel Xeon).", "The learned potential PET-OMat, screening and relaxations of candidate slabs, 4 runs: from 79 s (at most 96 atoms, 1 face) to 6.5 min (at most 140 atoms, 5 faces) on 16 vCPUs (AMD EPYC), summing to 15 min.", "r²SCAN relaxation in a fixed cell, 6 runs (spin-polarised, cell with vacuum): from 44 s (28 atoms, 36 k-points, 4 steps) to 7.0 min (56 atoms, 18 k-points, 6 steps) on 16 vCPUs, summing to 28 min.", "r²SCAN single point, 11 runs (spin-polarised): from 37 s (28 atoms, 64 k-points, cell with vacuum) to 9.6 min (56 atoms, 240 k-points) on 16 vCPUs, summing to 61 min.", "Together these used 28 vCPU-hours.", "These runs were for 6 cuts of its faces together."]}}